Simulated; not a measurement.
{"formula": "Mg2Pt2Ga3", "space_group": "C2/m", "property": "Bader charges", "method": {"name": "r²SCAN, with Bader's analysis of the density", "program": "our DFT code", "known_error": "In our tests on over 100 crystals, our DFT code's and VASP's mean charges of an element differed by 0.01 e in the median, and by about 0.3 e at most, in perchlorates, where our DFT code's match a calculation with all the electrons."}, "notes": ["Sites are numbered by element in the order of the structure's list, and are given only where an element's atoms differ by 0.05 e or more.", "A Bader charge is not an oxidation state: in a salt it's usually smaller, and in an alloy it also counts how the atoms share the space.", "Our own script averages the atoms' charges, and gives any maximum of the density on a bond between two like atoms of a non-metal or metalloid to those atoms.", "Electrons between the atoms, as in an electride, count as an atom's unless the density has a maximum there.", "The values leave out spin–orbit coupling."], "values": {"mean_charges_e": {"Mg": 1.61, "Pt": -1.96, "Ga": 0.24}, "charges_of_unlike_sites_e": {"Ga1": 0.36, "Ga2": 0.18}, "mean_basin_volumes_Å3": {"Mg": 6.3, "Pt": 28.3, "Ga": 16.8}}, "structure": {"cell": {"a": 9.362, "b": 4.068, "c": 6.72, "beta": 111.13}, "sites": [["Mg", "4i", 0.3395, 0, 0.1996], ["Pt", "4i", 0.3672, 0, 0.7919], ["Ga", "2a", 0, 0, 0], ["Ga", "4i", 0.1289, 0, 0.4572]], "relaxed_in": "r²SCAN", "starting_structure": "a calculated one from the Alexandria database"}, "ground_state": {"method": "r²SCAN", "program": "our DFT code", "energy_above_hull_meV_per_atom": 5, "magnetic_order": "none"}, "run_times": {"this_property": ["Our DFT code, r²SCAN single point with Bader charges (7 atoms, 800 k-points): 11 s on 16 vCPUs (AMD EPYC)."]}}